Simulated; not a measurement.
{"formula": "Sr3W2O9", "space_group": "C2/c", "property": "core-level binding energy in X-ray photoemission", "of": {"line": "O 1s"}, "method": {"name": "HSE06 without the valence electrons' spin–orbit coupling, with a core electron taken out of one atom in a supercell of 84 atoms, and the valence electrons relaxed (ΔSCF)", "program": "dft", "known_error": "In our tests without moments, this calculation in HSE06 missed 25 measured lines of B to Ti by 0.45 eV on average, mostly on the low side."}, "notes": ["The hole leaves the supercell charged. The DFT code adds 0.43 eV for its periodic images, with the electrons' permittivity of 4.0 to 4.5 that it gives in r²SCAN.", "Counted from the valence band's top, an energy tells as much of that top as of the atom's charge, and a spectrum that is counted from the Fermi level would lie higher.", "The sites of O are numbered as the structure lists them, and a value without a site is the mean over its atoms.", "The energies are the calculation's own, with no measured line to set their scale. In the supercell, the DFT code's search for a lower state of the electrons was off. Satellites, vibrations and surfaces are left out.", "The remaining notes are on the crystal's structure and ground state.", "The measured crystal that matches it was made under high pressure, and may be only metastable at normal pressure.", "In a wide-gap oxide of Ti, V, Nb, Ta, Mo or W, the gap in r²SCAN is typically 0 to 15% below the measured edge of absorption, by our tests."], "values": {"binding_energy_from_the_valence_band_top_eV": 526.57, "binding_energy_from_the_valence_band_top_by_site_eV": {"O1": 526.45, "O2": 526.62, "O3": 526.4, "O4": 526.85, "O5": 526.49}, "counted_from": "the valence band's top"}, "structure": {"cell": {"a": 9.666, "b": 5.585, "c": 13.778, "beta": 103.15}, "sites": [["Sr", "4e", 0, 0.2405, 0.25], ["Sr", "8f", 0.1036, 0.2517, 0.5629], ["W", "8f", 0.1988, 0.259, 0.844], ["O", "4e", 0, 0.7472, 0.25], ["O", "8f", 0.1163, 0.2061, 0.0906], ["O", "8f", 0.1202, 0.4829, 0.9124], ["O", "8f", 0.158, 0.0075, 0.4061], ["O", "8f", 0.2441, 0.4295, 0.2614]], "relaxed_in": "r²SCAN", "starting_structure": "a measured one from the Crystallography Open Database"}, "ground_state": {"method": "r²SCAN", "program": "dft", "energy_above_hull_meV_per_atom": 17, "magnetic_order": "none"}, "notes_on_the_results": {"notes": ["The same calculation in plain r²SCAN gives a mean of 527.97 eV. Part of that difference is the core's own, and alike in all of the element's crystals."]}, "run_times": {"this_property": ["HSE06 single point (28 atoms, 15 k-points): 24 s on 16 vCPUs (AMD EPYC).", "r²SCAN DFPT permittivity and Born charges with their ground state (28 atoms, 30 k-points, 30-point k-mesh for the density and further k-points of its own for the field's response): 34 s on 16 vCPUs (AMD EPYC).", "pydefect, image-charge correction: 1 s on 4 vCPUs (AMD EPYC).", "HSE06 ΔSCF core-level binding energy from a ground state and a spin-polarised core-hole run, 5 runs (84 atoms, 5 k-points): 14 to 24 min each on 32 vCPUs (AMD EPYC), summing to 96 min.", "r²SCAN single point (28 atoms, 15 k-points): 5 s on 4 vCPUs (AMD EPYC).", "r²SCAN ΔSCF core-level binding energy from a ground state and a spin-polarised core-hole run, 5 runs (84 atoms, 5 k-points): 79 to 93 s each on 16 vCPUs (AMD EPYC), summing to 7.1 min.", "Together these used 54 vCPU-hours."]}}